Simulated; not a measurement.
{"formula": "Ga2Se3", "space_group": "I4_1md", "property": "second-order optical susceptibility", "method": {"name": "r²SCAN perturbation theory to third order, for the electrons at low frequency with the ions held, on the structure from r²SCAN+rVV10", "program": "The DFT code, with our own scripts for the figures over directions", "known_error": "In our tests on 17 crystals with gaps over 1.5 eV in r²SCAN, a main entry was typically 15% from the one measured with infrared light and at worst 3 times it, in NaNO₂, and small entries were far rougher."}, "notes": ["The response has local fields but no excitons, and keeps r²SCAN's own gap, which is about 2.3 eV on its k-mesh, though a mesh can miss the band edges.", "d is half of χ⁽²⁾, in Voigt's notation with x, y and z along a, b and c. Symmetry, and Kleinman's at low frequency, gives the entries that aren't listed, and all change sign in the inverted crystal.", "A powder's d is Kurtz and Perry's root mean square over orientations, which ignores phase matching. The largest d is a size, without its sign.", "Miller's ratio is the powder's d over the cube of the mean linear susceptibility.", "The remaining notes are on the crystal's structure and ground state.", "The gap in r²SCAN+rVV10 is typically 20 to 30% too narrow, by our tests."], "caution": "The crystal's structure or ground state is in some doubt; see the notes after the results.", "structure": {"cell": {"a": 7.072, "c": 10.95}, "sites": [["Ga", "8b", 0, 0.2328, 0], ["Se", "4a", 0, 0, 0.6212], ["Se", "8b", 0, 0.2454, 0.22]], "relaxed_in": "r²SCAN+rVV10", "starting_structure": "a calculated one from the Open Quantum Materials Database"}, "values": {"powder_d_pm_per_V": 4.5, "largest_d_with_pump_and_harmonic_polarised_alike_pm_per_V": 9.97, "light_polarised_for_that_d": "along c", "d_pm_per_V": {"d33": 9.97, "d31": -3.28}, "refractive_indices_for_light_polarised": {"across c": 2.389, "along c": 2.314}, "miller_ratio_pm_per_V": 0.046}, "measured": ["Measured on Ga2Se3 (F-43m): refractive index 2.7 (Wemple-DiDomenico fit to the index from reflectance below the gap)."], "ground_state": {"method": "r²SCAN+rVV10", "program": "dft", "energy_above_hull_meV_per_atom": 27, "magnetic_order": "none"}, "notes_on_the_results": {"notes": ["The remaining notes are on the crystal's structure and ground state.", "The crystal lies 27 meV per atom above another structure of this formula, a measured one (COD 2020137) in space group Cc."]}, "run_times": {"this_property": ["r²SCAN DFPT Raman tensors and χ⁽²⁾ with their ground state (10 atoms, 4×4×4 k-mesh, 7×7×7 k-mesh for the density and further k-points of its own for the field's response): 5.5 min on 16 vCPUs (AMD EPYC)."]}}